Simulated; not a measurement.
{"formula": "Cr3Ir7", "space_group": "C2/m", "property": "electric field gradients and quadrupole couplings", "method": {"name": "r²SCAN", "program": "dft", "known_error": "These runs use the DFT code's usual PAW data, as the ground state did."}, "notes": ["The gradients are for atoms at rest. Vzz is the tensor's principal value of largest size. A coupling is the size of eQVzz/h, for the isotope's tabulated quadrupole moment Q (Stone, IAEA, INDC(NDS)-0833, 2021). A site's number counts its element's sites in the structure's order.", "Spin–orbit coupling is left out, which can move the gradients at and beside Ir. In our tests it moved some heavy elements' by next to nothing, and Bi's in Bi₂Se₃ by over half.", "The gradients are those of the magnetic state, whose order, uneven filling of the orbitals or slight distortion can give a site a gradient or an asymmetry that the structure's symmetry forbids. Where it makes a site's atoms differ, the largest is given. An NQR line leaves out the hyperfine field of that order, which would split it.", "The remaining notes are on the crystal's structure and ground state.", "r²SCAN puts the magnetic metals Cr, Fe and Co too low in energy beside many of their compounds, so one that has been made can seem unstable, most of all where that element is among its competing phases.", "r²SCAN can give a metal moments that are too large, or that the real one lacks, and can choose the wrong order."], "caution": "Some of these results are doubtful; see the notes after them.", "values": {"sites": {"Cr1": {"Vzz_1e21_V_per_m2": 0.34, "asymmetry": 0.41, "isotope": "53Cr", "quadrupole_coupling_size_MHz": 1.25, "highest_NQR_line_MHz": 0.642}, "Cr2": {"Vzz_1e21_V_per_m2": 0.79, "asymmetry": 0.58, "isotope": "53Cr", "quadrupole_coupling_size_MHz": 2.86, "highest_NQR_line_MHz": 1.51}, "Ir1": {"Vzz_1e21_V_per_m2": -4.68, "asymmetry": 0.42, "Vzz_axis": "along b", "isotope": "191Ir", "quadrupole_coupling_size_MHz": 92.3, "highest_NQR_line_MHz": 47.5}, "Ir2": {"Vzz_1e21_V_per_m2": 4.56, "asymmetry": 0.7, "Vzz_axis": "at 60° to its shortest bond (to Ir)", "isotope": "191Ir", "quadrupole_coupling_size_MHz": 89.9, "highest_NQR_line_MHz": 48.5}, "Ir3": {"Vzz_1e21_V_per_m2": 4.35, "asymmetry": 1.0, "isotope": "191Ir", "quadrupole_coupling_size_MHz": 85.9, "highest_NQR_line_MHz": 49.6}, "Ir4": {"Vzz_1e21_V_per_m2": -5.72, "asymmetry": 0.07, "Vzz_axis": "at 71° to its shortest bond (to Cr)", "isotope": "191Ir", "quadrupole_coupling_size_MHz": 113, "highest_NQR_line_MHz": 56.5}}}, "structure": {"cell": {"a": 13.75, "b": 3.814, "c": 5.376, "beta": 101.77}, "sites": [["Cr", "2a", 0, 0, 0], ["Cr", "4i", 0.196, 0, 0.6021], ["Ir", "2c", 0, 0, 0.5], ["Ir", "4i", 0.2015, 0, 0.1051], ["Ir", "4i", 0.3986, 0, 0.6985], ["Ir", "4i", 0.4002, 0, 0.1991]], "relaxed_in": "r²SCAN", "starting_structure": "a calculated one from the Alexandria database"}, "ground_state": {"method": "r²SCAN", "program": "dft", "energy_above_hull_meV_per_atom": 9, "magnetic_order": "antiferromagnetic"}, "notes_on_the_results": {"notes": ["By Löwdin's projections in the DFT code, Ir1's d orbitals hold 7.88 electrons, and dxy + dx²−y² − (dxz + dyz)/2 − dz² is +0.07, with z along the axis of Vzz; Ir2's d orbitals hold 7.91 electrons, and dxy + dx²−y² − (dxz + dyz)/2 − dz² is −0.06, with z along the axis of Vzz; Ir4's d orbitals hold 7.85 electrons, and dxy + dx²−y² − (dxz + dyz)/2 − dz² is +0.02, with z along the axis of Vzz. These counts move charge from anions to cations, so they compare only between sites with like neighbours, and to about 0.03 electron. A positive imbalance makes Vzz more positive, but uneven p orbitals, which aren't counted, often outweigh it.", "The gradient at Ir1, Ir2, Ir3 and Ir4 is less sure than the known error says.", "At Cr1 and Cr2, a coarser mesh of k-points may change the gradient by up to a quarter, or by 0.04 × 10²¹ V/m² where it is small.", "Where the asymmetry is near 1, Vzz's sign and axis say little."]}, "run_times": {"this_property": ["r²SCAN single point with electric field gradients (20 atoms, 660 k-points, spin-polarised): 5.8 min on 16 vCPUs (Intel Xeon).", "r²SCAN single point with electric field gradients on a coarser k-mesh as a check (20 atoms, 336 k-points, spin-polarised): 3.1 min on 16 vCPUs (Intel Xeon).", "r²SCAN single point (20 atoms, 336 k-points, spin-polarised): 2.1 min on 16 vCPUs (AMD EPYC).", "Together these used 2.9 vCPU-hours."]}}